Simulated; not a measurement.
{"formula": "CaB2N2H10", "space_group": "C2", "property": "spontaneous polarisation and its reversal", "method": {"name": "r²SCAN+rVV10, by the Berry phase along a path from a relaxed non-polar structure, at 0 K", "program": "The DFT code, with our own scripts for that structure, the path, the branch and the barrier", "known_error": "In our only test against measurement of a route that moves protons, the tilting of thiourea's molecules, the polarisation was 1.9 times the measured one, and in ice a route that passes them between molecules gave one opposite to the molecules' own dipoles."}, "notes": ["The polarisation is the change from the reference, a non-polar structure halfway to the reversed crystal, on the one branch that the Berry phase follows over 7 points of a path from there to the crystal, which are interpolated and not relaxed. It is the charge that this route carries, and one that moves other atoms, or turns whole molecules, can give another size or the opposite sign.", "Protons move on this route. One that turns whole molecules or groups right over isn't tried, and may be far easier, with a polarisation of another size or the opposite sign.", "The reference was relaxed with its symmetry held, and is given with its own axes, origin and order of sites.", "The reference is the top of the path. Another route could be easier.", "The ideal field comes from the path's steepest slope of the energy against the polarisation, with the whole crystal turning over at once. Real crystals switch at far lower fields, by moving the walls between domains, if they don't break down first.", "References were sought only in the crystal's primitive cell. An antipolar order that needs a larger cell wasn't tried, and could lie far lower, even below the crystal.", "The remaining notes are on the crystal's structure and ground state.", "The gap in r²SCAN+rVV10 is typically 20 to 30% too narrow, by our tests."], "caution": "Some of these results are doubtful; see the notes after them.", "structure": {"cell": {"a": 9.037, "b": 4.201, "c": 6.316, "beta": 93.45}, "sites": [["Ca", "2a", 0, 0, 0], ["B", "4c", 0.1713, 0.5087, 0.2168], ["N", "4c", 0.1679, 0.098, 0.7147], ["H", "4c", 0.0746, 0.6628, 0.3026], ["H", "4c", 0.1356, -0.0133, 0.5767], ["H", "4c", 0.1515, 0.2281, 0.2593], ["H", "4c", 0.1474, 0.5388, 0.0211], ["H", "4c", 0.1569, 0.3338, 0.6812]], "relaxed_in": "r²SCAN+rVV10", "starting_structure": "a calculated one from the Materials Project"}, "values": {"spontaneous_polarisation_μC_per_cm2": 2.4, "switching_barrier_upper_bound_meV_per_atom": 7.5, "polar_well_depth_upper_bound_meV_per_atom": 7.5, "ideal_switching_field_upper_bound_MV_per_cm": 106, "its_components_along_the_axes_μC_per_cm2": {"b": 2.4}, "quanta_between_branches_μC_per_cm2": {"b": 56.2}, "shifts_along_the_polarisation_Å": {"Ca": -0.41, "B": -0.38, "N": 0.0, "H1": -0.67, "H2": 0.31, "H3": -0.61, "H4": -0.25, "H5": 0.21}, "reference_band_gap_eV": 4.21, "reference_energy_above_the_crystal_meV_per_atom": 7.5, "reference_structure": {"space_group": "C2/m", "cell": {"a": 9.243, "b": 4.333, "c": 6.189, "beta": 90.66}, "sites": [["Ca", "2a", 0, 0, 0], ["B", "4i", 0.3456, 0, 0.2164], ["N", "4i", 0.186, 0, 0.2863], ["H", "4i", 0.3588, 0, 0.0151], ["H", "8j", 0.0894, 0.2745, 0.7121], ["H", "8j", 0.1619, 0.1849, 0.38]]}}, "ground_state": {"method": "r²SCAN+rVV10", "program": "dft", "energy_above_hull_meV_per_atom": 37, "magnetic_order": "none"}, "notes_on_the_results": {"notes": ["The shifts of the crystal's sites run from the reference to the crystal, and are measured from the mean of the N atoms. The largest shift in any direction is 0.85 Å, of H.", "The path has a gap at every point that was calculated.", "Another reference, in space group C2/m, lies 188 meV per atom above the crystal. Its unrelaxed path's barrier is 188 meV per atom. By that route the polarisation would be 53.9 μC/cm² along −b, since other atoms end in other places, and so more or less charge is carried across the crystal.", "Another reference, in space group C2/m, lies 382 meV per atom above the crystal. It gives no polarisation, since it has no gap, or one under 0.15 eV, in r²SCAN+rVV10 (whose gaps are usually too narrow).", "The search went on to far references, which take a large shear, or a shift of over 1.2 Å for some atom or 0.56 Å as a root mean square. Their paths' values are printed only for comparison, since a real crystal may well not switch by so long a route.", "A far one, in space group I222, lies 274 meV per atom above the crystal. Its unrelaxed path's barrier is 274 meV per atom, and it carries 53.9 μC/cm²."]}, "run_times": {"this_property": ["r²SCAN+rVV10 relaxation, 12 runs (15 atoms): from 7 s (144 k-points, 5 steps) to 20 s (384 k-points, 10 steps) on 16 vCPUs (AMD EPYC), summing to 2.2 min.", "r²SCAN+rVV10 relaxation (15 atoms, 80 k-points, 13 steps): 21 s on 4 vCPUs (AMD EPYC).", "r²SCAN+rVV10 single point with band energies, 3 runs (15 atoms): from 6 s (72 k-points, bands at 154 k-points) to 8 s (96 k-points, bands at 102 k-points) on 16 vCPUs (AMD EPYC), summing to 21 s.", "r²SCAN+rVV10 single point with band energies, 5 runs (15 atoms): from 6 s (72 k-points, bands at 20 k-points) to 7 s (96 k-points, bands at 16 k-points) on 4 vCPUs (AMD EPYC), summing to 33 s.", "r²SCAN+rVV10 single point with Berry-phase polarisation, 7 runs (15 atoms, 144 k-points): 8 to 11 s each on 4 vCPUs (AMD EPYC), summing to 69 s.", "r²SCAN+rVV10 single point with Berry-phase polarisation, 24 runs (15 atoms): from 10 s to 24 s (both of those: 1,183 k-points) on 16 vCPUs, summing to 5.9 min.", "Together these used 2.4 vCPU-hours."]}}